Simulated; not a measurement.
{"formula": "Y6Au2Se", "space_group": "P2_1/c", "property": "Bader charges", "method": {"name": "r²SCAN, with Bader's analysis of the density", "program": "our DFT code", "known_error": "In our tests on over 100 crystals, our DFT code's and VASP's mean charges of an element differed by 0.01 e in the median, and by about 0.3 e at most, in perchlorates, where our DFT code's match a calculation with all the electrons."}, "notes": ["Sites are numbered by element in the order of the structure's list, and are given only where an element's atoms differ by 0.05 e or more.", "A Bader charge is not an oxidation state: in a salt it's usually smaller, and in an alloy it also counts how the atoms share the space.", "Our own script averages the atoms' charges, and gives any maximum of the density on a bond between two like atoms of a non-metal or metalloid to those atoms.", "Electrons between the atoms, as in an electride, count as an atom's unless the density has a maximum there.", "The values leave out spin–orbit coupling."], "caution": "The crystal's structure or ground state is in some doubt; see the notes after the results.", "values": {"mean_charges_e": {"Y": 1.21, "Au": -2.77, "Se": -1.7}, "charges_of_unlike_sites_e": {"Y1": 1.31, "Y2": 1.02, "Y3": 1.29}, "mean_basin_volumes_Å3": {"Y": 22.7, "Au": 42.7, "Se": 30.3}}, "structure": {"cell": {"a": 6.623, "b": 7.413, "c": 11.962, "beta": 120.84}, "sites": [["Y", "4e", 0.1066, 0.0399, 0.2593], ["Y", "4e", 0.2425, 0.6658, 0.0685], ["Y", "4e", 0.4085, 0.1968, 0.0699], ["Au", "4e", 0.3252, 0.1121, 0.7645], ["Se", "2a", 0, 0, 0]], "relaxed_in": "r²SCAN", "starting_structure": "a calculated one from the Alexandria database"}, "ground_state": {"method": "r²SCAN", "program": "our DFT code", "energy_above_hull_meV_per_atom": 49, "magnetic_order": "ferromagnetic", "kind_of_order_is_decided_in_this_method": false}, "notes_on_the_results": {"notes": ["The remaining notes are on the crystal's structure and ground state.", "DFT often gives a metal weak moments that the real one lacks, so this one's may not be real."]}, "run_times": {"this_property": ["Our DFT code, r²SCAN single point with Bader charges (18 atoms, 180 k-points, spin-polarised): 2.4 min on 16 vCPUs (Intel Xeon)."]}}